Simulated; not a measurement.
{"formula": "CaMgB12", "space_group": "P4/mmm", "property": "Bader charges", "method": {"name": "r²SCAN, with Bader's analysis of the density", "program": "our DFT code", "known_error": "In our tests on over 100 crystals, our DFT code's and VASP's mean charges of an element differed by 0.01 e in the median, and by about 0.3 e at most, in perchlorates, where our DFT code's match a calculation with all the electrons."}, "notes": ["A Bader charge is not an oxidation state: in a salt it's usually smaller, and in an alloy it also counts how the atoms share the space.", "Our own script averages the atoms' charges, and gives any maximum of the density on a bond between two like atoms of a non-metal or metalloid to those atoms."], "caution": "The crystal's structure or ground state is in some doubt; see the notes after the results.", "structure": {"cell": {"a": 4.118, "c": 8.231}, "sites": [["Ca", "1a", 0, 0, 0], ["Mg", "1b", 0, 0, 0.5], ["B", "2h", 0.5, 0.5, 0.1016], ["B", "2h", 0.5, 0.5, 0.4001], ["B", "8t", 0.2015, 0.5, 0.2517]], "relaxed_in": "r²SCAN", "starting_structure": "a calculated one from the Alexandria database"}, "values": {"mean_charges_e": {"Ca": 1.58, "Mg": 1.78, "B": -0.28}, "mean_basin_volumes_Å3": {"Ca": 13.1, "Mg": 6.9, "B": 10.0}}, "ground_state": {"method": "r²SCAN", "program": "our DFT code", "energy_above_hull_meV_per_atom": 64, "magnetic_order": "none"}, "notes_on_the_results": {"notes": ["The remaining notes are on the crystal's structure and ground state.", "In r²SCAN, a gap as narrow as this crystal's is often half the real one, or less."]}, "run_times": {"this_property": ["Our DFT code, r²SCAN single point with Bader charges (14 atoms, 294 k-points): 24 s on 4 vCPUs (AMD EPYC)."]}}